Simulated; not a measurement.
{"property": "adsorption energy", "adsorbate": "RuCp2", "adsorbate_name": "bis(cyclopentadienyl)ruthenium", "adsorbate_formula": "C10H10Ru", "surface": "TiN(111), with a full layer of NH in the places of the next N", "series": ["Adsorption of compounds of Ru on TiN(111), with a full layer of NH in the places of the next N, changing the ligands", "Adsorption of the compounds MCp2 on TiN(111), with a full layer of NH in the places of the next N, changing the central atom M", "Adsorption of RuCp2 on NHx-ended nitrides, changing the nitride", "Adsorption of RuCp2 on TiN(111), changing how the surface is ended"], "definition": "The energy of the slab with one adsorbate, less those of the relaxed clean slab and the free adsorbate, so that a negative one means binding. It has no zero-point, thermal or spin–orbit term.", "method": "Plane-wave PAW DFT, with a dipole correction and Gaussian smearing of 0.2 eV, extrapolated to none. r²SCAN+rVV10 relaxed the slabs at a cutoff of 570 eV with a shifted 2×2 mesh, and their energies are single points with a shifted 3×3 mesh. rev-vdW-DF2 and vdW-DF2 each relaxed the lowest structure and its references again, with no search of its own (so a looser form may be lower in it) and with the slab scaled to its own lattice, at 510 eV (570 for vdW-DF2). The free adsorbate is in a box, at Γ with 0.01 eV of smearing, relaxed from a conformer that the learned potential OrbMol chose. The DFT code's cutoffs are the middle of a smooth edge, and its single points have its search for lower electronic states. The slab's runs have no spin, and that with the adsorbate was tested for a magnetic state.", "slab": "The slab was cut from the bulk crystal, with 7 atomic layers, of which 4 are Ti. The lowest 3 are held at the bulk's places. A held layer of O covers its back. Its cell has 48 Ti, 48 N, 12 H and 12 O, and one adsorbate on one side, which is 1.08 per nm².", "search": "The learned potential PET-MAD with D3 and another learned potential proposed poses from 240 starts and 48 further moves. DFT took a few steps in 14 trials, and went on to relax 3. The search was for the whole molecule, and didn't look for its reactions, whose products may lie much lower. A further search with PET-MAD, from 80 more starts, let the molecule's ligands slip on its metal, and DFT's trials include its best whole poses. Starts were put in contact, so a barrier may lie between the gas and a structure here.", "known_errors": "This sort of face wasn't checked against measurements. On others r²SCAN+rVV10 mostly bound small adsorbates too strongly, with mean errors of 23% for atoms, radicals and CO on bare metals, 31% for other molecules there and 41% on bare conducting compounds. Against the RPA on its own structures, on Cu, Ru, Mo and TiN, r²SCAN+rVV10 bound molecules more strongly by 0.42 eV on average (44%, in 38 cases), and atoms and radicals by 0.45 eV (12%, in 17). rev-vdW-DF2 did so by 21% and 13%. In 70 random cases, two searches that were at least as thorough as this one differed by over 0.05 eV in five (by up to 1.2 eV, or about 50%), and in a sixth only one of them found a minimum with the molecule whole. So a lower structure is missed in a few per cent or more. In 25 cases, 1.3 to 2 times the area moved the energy by 0.02 eV on average (1%), and 0.19 at most. On ten metallic faces two more held layers moved CO's and O's energies by 0.06 eV on average (2%), and by 0.13 at most.", "notes": ["The full, ordered layer is an idealised ending."], "adsorption_energy_eV": {"r²SCAN+rVV10": -0.63, "rev-vdW-DF2": -0.51, "vdW-DF2": -0.52}, "agreement": "The 3 functionals agree on the sign. They span 0.12 eV, or 19% of r²SCAN+rVV10's value.", "log10_of_the_desorption_rate_per_s": {"about": "Only an estimate, which takes the binding energy for the barrier. Its prefactor of 1e16 per second is assumed, and could be off by two or three powers of ten. Each 0.1 eV of error in the energy is about another, and r²SCAN+rVV10 mostly binds too strongly, so the true rate is probably higher, and may lie outside the range. A reaction may come first.", "150 °C": {"r²SCAN+rVV10": 8, "range_over_the_functionals": [8, 10]}, "300 °C": {"r²SCAN+rVV10": 10, "range_over_the_functionals": [10, 12]}}, "in_r²SCAN+rVV10": {"geometry": {"about": "A bond here is a distance within 0.4 Å of the sum of two covalent radii, or 0.3 Å with H.", "binding": "No atom of it is within bonding distance of the surface, and it has no ordinary hydrogen bond.", "pair_that_comes_nearest_to_a_bond_ang": {"adsorbate C to surface H": 2.49}, "height_of_its_lowest_C_over_the_outermost_N_ang": 3.19, "largest_move_in_the_slab_but_for_H_ang": {"Ti": 0.02}, "shortest_distance_to_its_periodic_images_ang": 4.84}, "parts_of_the_energy_eV": {"straining_the_slab": 0.03, "straining_the_adsorbate": 0.0, "between_its_periodic_images_without_the_slab": -0.01, "joining_the_two_in_those_shapes": -0.65}, "rVV10's_term_within_the_whole_eV": -0.48, "bader_charges_e": {"net_on_the_adsorbate's_atoms": 0.0}, "dipole_of_the_free_adsorbate_debye": 0.0, "work_function_clean_and_covered_eV": [2.49, 2.46], "other_relaxed_structures": [{"binding": "No atom of it is within bonding distance of the surface, and it has no ordinary hydrogen bond.", "energy_from_the_same_zero_eV": -0.6}], "structure": {"about": "In Å, from the slab's nearest atom, with z along the outward normal.", "cell_ang": [[10.347, 0.0, 0.0], [-5.174, 8.961, 0.0], [0.0, 0.0, 31.0]], "adsorbate": ["Ru 1.38 -2.33 3.21", "C 2.27 -3.88 4.46", "C 3.28 -3.32 3.61", "C 2.90 -3.56 2.26", "C 1.66 -4.27 2.27", "C 1.27 -4.47 3.63", "H 2.27 -3.86 5.54", "H 4.17 -2.81 3.94", "H 3.45 -3.26 1.38", "H 1.11 -4.60 1.39", "H 0.38 -4.97 3.97", "C 1.48 -0.18 3.56", "C 0.48 -0.75 4.41", "C -0.52 -1.34 3.59", "C -0.15 -1.14 2.22", "C 1.09 -0.42 2.20", "H 2.37 0.34 3.88", "H 0.49 -0.73 5.49", "H -1.41 -1.84 3.94", "H -0.71 -1.46 1.36", "H 1.63 -0.12 1.32"], "nearest_atoms_of_the_slab": ["H 0.00 0.00 0.00", "H 2.71 -4.70 0.01", "H 2.62 -1.64 0.03", "H 0.12 -3.08 0.03", "H 2.67 1.46 0.03", "H 5.30 -3.10 0.03", "H -2.59 -1.58 0.03", "H 0.04 -6.13 0.03", "N 0.07 -0.09 -1.00", "N 2.66 -4.59 -1.00", "N 2.66 -1.59 -0.98", "N 2.66 1.40 -0.99", "N 0.07 -3.08 -0.98", "N -2.52 -1.59 -0.99", "N 5.24 -3.09 -0.98", "N 0.07 -6.07 -0.98", "Ti 3.52 -3.09 -2.05", "Ti 0.94 -4.58 -2.05", "H 5.23 -6.09 0.03", "H 2.66 -7.57 0.03", "Ti 0.93 -1.58 -2.05", "Ti 0.94 1.40 -2.07", "Ti -1.66 -0.10 -2.07", "H 5.25 -0.11 0.03", "H -2.52 -4.59 0.03", "Ti 3.52 -0.09 -2.05", "Ti -1.65 -3.08 -2.05"]}}, "as_the_other_functionals_relaxed_it": {"rev-vdW-DF2": {"lattice_longer_by_percent": 0.1, "distance_from_its_H_to_Ti_ang": 3.35}, "vdW-DF2": {"lattice_longer_by_percent": 2.5, "distance_from_its_H_to_Ti_ang": 3.52}}, "orbital_levels_from_the_vacuum_eV": {"about": "An empty level within 1.2 eV of the vacuum is left out.", "r²SCAN+rVV10": {"free_adsorbate": {"highest_filled": -4.82}}}, "runs_below": "They are those on the slab with its adsorbate, and any that ran out of memory. The references' had like inputs, and are left out with their warnings. The first steps were stopped after six on purpose, which the DFT code can call a failure.", "run_times": ["relaxations with a learned potential, and not DFT (141 atoms): 41 s on one shared H100.", "search for poses with the learned potential PET-MAD-S 1.6.0 and D3, 2 runs (141 atoms): 1,080 to 1,492 s each on 16 vCPUs (AMD EPYC, Intel Xeon).", "r²SCAN+rVV10 first steps from several poses in the DFT code, 4 runs (141 atoms): 667 to 1,298 s each on 8 vCPUs (AMD EPYC, Intel Xeon).", "r²SCAN+rVV10 relaxation, 3 runs (141 atoms): 118 to 879 s each on 8 vCPUs (AMD EPYC).", "r²SCAN+rVV10 single point (141 atoms): 1,235 s on 16 vCPUs (AMD EPYC).", "r²SCAN+rVV10 single point (141 atoms): 747 s on 8 vCPUs (AMD EPYC).", "run in the DFT code that needed more memory: 398 s on 8 vCPUs (AMD EPYC).", "rev-vdW-DF2 relaxation (141 atoms): 642 s on 8 vCPUs (AMD EPYC).", "rev-vdW-DF2 single point (141 atoms): 156 s on 8 vCPUs (AMD EPYC).", "vdW-DF2 relaxation (141 atoms): 896 s on 8 vCPUs (AMD EPYC).", "vdW-DF2 single point (141 atoms): 118 s on 16 vCPUs (AMD EPYC)."]}